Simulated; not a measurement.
{"formula": "(C4H4N2)(C6H2O4Cl2)", "space_group": "P-1", "property": "band gap", "method": {"name": "HSE06, without phonons or spin–orbit coupling, but for the values that name the coupling", "program": "dft", "known_error": ""}, "notes": ["HSE06's band edges were sought on its k-mesh, at points where the ground state's bands lie at or near their edges, and where its own levels pointed to a narrower gap. So a place that symmetry doesn't fix is usually taken from those bands, and is only rough.", "Coordinates of k are in the reciprocal axes of the conventional cell."], "structure": {"cell": {"a": 4.673, "b": 5.829, "c": 10.427, "alpha": 82.28, "beta": 80.93, "gamma": 75.96}, "sites": [["C", "2i", 0.0114, 0.0587, 0.361], ["C", "2i", 0.1374, 0.1226, 0.5753], ["C", "2i", 0.1567, 0.1804, 0.4436], ["C", "2i", 0.3408, 0.6715, 0.0724], ["C", "2i", 0.4371, 0.7205, 0.9408], ["H", "2i", 0.2106, 0.8107, 0.1309], ["H", "2i", 0.3053, 0.3662, 0.2847], ["H", "2i", 0.3849, 0.8988, 0.8918], ["O", "2i", 0.0292, 0.1213, 0.2435], ["O", "2i", 0.3014, 0.337, 0.3845], ["N", "2i", 0.4046, 0.4507, 0.1311], ["Cl", "2i", 0.2996, 0.2622, 0.6701]], "relaxed_in": "r²SCAN+rVV10", "starting_structure": "a measured one from the Crystallography Open Database"}, "values": {"band_gap_eV": 2.32, "gap_type": "indirect", "valence_top_at": "near k = (0.37, −0.1, 0.52)", "conduction_bottom_at": "zone-boundary point k = (0, 0, 0.5)", "least_direct_gap_eV": 2.42, "least_direct_gap_at": "zone-boundary point k = (0, 0, 0.5)", "band_gap_with_spin_orbit_eV": 2.32}, "ground_state": {"method": "r²SCAN+rVV10", "program": "dft", "energy_above_hull_meV_per_atom": 336, "band_gap_eV": 1.51, "magnetic_order": "none"}, "notes_on_the_results": {"notes": ["Spin–orbit coupling doesn't change the gap in r²SCAN on this structure, and so is taken not to change HSE06's.", "The remaining notes are on the crystal's structure and ground state.", "Its volume ends 5% smaller than in the measured structure from which it began. The calculation leaves out thermal and zero-point expansion."]}, "run_times": {"this_property": ["HSE06 single point with band energies (24 atoms, 40 k-points, bands at 5 k-points): 30 s on 16 vCPUs (Intel Xeon).", "r²SCAN single point (24 atoms, 40 k-points): 12 s on 4 vCPUs (Intel Xeon).", "r²SCAN single point (24 atoms, 144 k-points): 14 s on 16 vCPUs (Intel Xeon).", "r²SCAN single point with band energies, 2 runs (24 atoms, 40 k-points): 6 s (bands at 156 k-points) and 9 s (bands at 38 k-points) on 16 vCPUs.", "r²SCAN+SOC single point with band energies (24 atoms, 40 k-points, with a search for the band edges over many further k-points): 18 s on 16 vCPUs (Intel Xeon).", "Together these used 21 vCPU-minutes.", "Of these, the runs added for a study of the band edges with spin–orbit coupling (methods run: r²SCAN, r²SCAN+SOC) used 13 vCPU-minutes.", "A calculation may also rest on runs that weren't added for it."]}}